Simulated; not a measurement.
{"series": "Films of YIn3 (space group Pm-3m) with diffuse faces", "what_changes": "the face and the current's direction", "about": "These values are gathered from the members' own records, and the series may have further members that aren't given here. A pair of members is compared in the methods that have both. The methods disagree on it if two put it in opposite orders, each by more than any stated margin, and it's otherwise too close to tell if one is within that margin. Signs are counted likewise. A percentage is null where the mean size is within the margin. Agreement between methods doesn't show that they're right.", "quantities": [{"quantity": "the resistivity at 10 nm and 295 K, in µΩ cm", "methods_and_checks": ["Plane-wave PAW DFT, on perfect crystals, each at its functional's own 0 K lattice. Each film or square line is a flawless single crystal at 295 K, with the bulk's bands, and with walls that are assumed to scatter every electron diffusely. Grain boundaries, liners, surface states and confinement are left out, so the narrowest widths only show that model's limit. It's solved in the relaxation-time approximation, in which each state takes the transport time of the nearest patch of the Fermi surface in the bulk's full Boltzmann solution for scattering by phonons. A mean is over 192 evenly spread orientations, as for long grains in series. This model passed its lab check on elemental metals' films. With diffuse faces the main method differed from 16 measured rises in resistivity of thin single-crystal films, of 6 elemental metals and nearly all from one laboratory, by 39% on average (12 too low), where our limit for passing is 50%, and gave about half of the one magnet's. It differed from 12 less certain values by a factor of 1.5 on average. An earlier study of this model missed a stricter limit on more films. Lines are unchecked. No compound has a firm check. The indices count a conventional cell whose a, b and c are 4.62, 4.62 and 4.62 Å."], "members": [{"member": "(001), with the current along [100]", "r²SCAN": 19.0, "PBEsol": 18.1, "RPBE": 21.0, "r²SCAN with spin–orbit coupling": 19.9}, {"member": "(001), with the current at right angles to [100]", "r²SCAN": 19.0, "PBEsol": 18.1, "RPBE": 21.0, "r²SCAN with spin–orbit coupling": 19.9}, {"member": "(110), with the current along [001]", "r²SCAN": 19.6, "PBEsol": 18.7, "RPBE": 21.6, "r²SCAN with spin–orbit coupling": 20.6}, {"member": "(110), with the current at right angles to [001]", "r²SCAN": 18.4, "PBEsol": 17.5, "RPBE": 20.5, "r²SCAN with spin–orbit coupling": 19.3}, {"member": "(111), with the current along [10-1]", "r²SCAN": 18.2, "PBEsol": 17.3, "RPBE": 20.3, "r²SCAN with spin–orbit coupling": 19.1}, {"member": "(111), with the current at right angles to [10-1]", "r²SCAN": 18.2, "PBEsol": 17.3, "RPBE": 20.3, "r²SCAN with spin–orbit coupling": 19.1}], "agreement": {"margin": 0.2, "all methods": {"on_each_member's_sign": {"agree": 6, "disagree": 0}, "on_each_pair's_order": {"agree": 11, "disagree": 0, "too_close_to_tell": 4}}, "PBEsol against r²SCAN": {"on_each_member's_sign": {"agree": 6, "disagree": 0}, "on_each_pair's_order": {"agree": 11, "disagree": 0, "too_close_to_tell": 4}, "mean_difference": -0.9, "mean_absolute_difference_as_percent_of_the_mean_size": 4.8, "mean_absolute_difference_in_changes_between_members_as_percent_of_their_mean_size": 0.0}, "RPBE against r²SCAN": {"on_each_member's_sign": {"agree": 6, "disagree": 0}, "on_each_pair's_order": {"agree": 11, "disagree": 0, "too_close_to_tell": 4}, "mean_difference": 2.05, "mean_absolute_difference_as_percent_of_the_mean_size": 10.9, "mean_absolute_difference_in_changes_between_members_as_percent_of_their_mean_size": 9.0}, "r²SCAN with spin–orbit coupling against r²SCAN": {"on_each_member's_sign": {"agree": 6, "disagree": 0}, "on_each_pair's_order": {"agree": 11, "disagree": 0, "too_close_to_tell": 4}, "mean_difference": 0.917, "mean_absolute_difference_as_percent_of_the_mean_size": 4.9, "mean_absolute_difference_in_changes_between_members_as_percent_of_their_mean_size": 5.0}}}]}